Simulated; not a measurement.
{"formula": "Sr2Ag2Zn3", "space_group": "C2/m", "property": "relaxed structure and formation energy", "method": {"name": "r²SCAN", "program": "dft", "known_error": "On alloys and other crystals with few anions or none in our tests, it missed measured formation enthalpies by 0.05 eV per atom and volumes by 1.5% on average. Its competing phases and elements may have used any of our builds. Put on one zero, their energies agreed within 0.13 meV per atom in nine of ten, but about one magnetic run in fifty ended in another state."}, "notes": ["A learned potential took the relaxation's first steps, and DFT finished it. No distortion of lower symmetry was looked for, except any that an order of spins or orbitals brings, so the crystal may be unstable against one.", "The hull is built from a list of measured and predicted phases of these elements, in the same method. Most of those were relaxed by a learned potential and then loosely by DFT, which in a few left the potential's cell as it was.", "In our tests the cohesive energies of 22 transition metals missed by 0.4 eV per atom on average, and a compound carries its elements' errors in proportion.", "The states at the Fermi level are averaged over about 0.1 eV.", "A label such as Zn1 counts that element's sites, in the structure's order.", "The formation energy is relative to fcc Sr (ferromagnetic in r²SCAN, unlike the real metal; the moments lower that metal by about 8 meV per Sr atom), fcc Ag and hcp Zn.", "Our list of phases has no other structure of this formula, so none was compared."], "values": {"formation_energy_eV_per_atom": -0.235, "energy_above_hull_meV_per_atom": 38, "cohesive_energy_eV_per_atom": 2.2, "band_gap_eV": 0.0, "states_at_fermi_level_per_eV_per_atom": 0.53, "unenhanced_sommerfeld_coefficient_mJ_per_K2_per_mol_of_atoms": 1.25, "density_g_per_cm3": 5.63, "volume_Å3_per_atom": 24.74, "magnetic_order": "none", "dimensions_of_bonding": 3, "is_polar": false, "nearest_neighbours_Å": {"Zn–Zn": 2.45, "Ag–Zn": 2.68, "Sr–Ag": 3.26}, "neighbours": {"Sr": "5 Ag at 3.26 to 3.68 Å and 8 Zn at 3.28 to 3.89 Å", "Ag": "4 Zn (2 at 2.68 and 2 at 2.70 Å), 1 Ag at 2.91 Å and 5 Sr at 3.26 to 3.68 Å", "Zn1": "2 Zn at 2.48 Å, 4 Ag at 2.70 Å and 6 Sr (2 at 3.61 and 4 at 3.89 Å) [distorted icosahedron]", "Zn2": "2 Zn at 2.45 and 2.48 Å, 2 Ag at 2.68 Å and 5 Sr (1 at 3.28 and 4 at 3.39 Å)"}, "lowest_mixture_of_other_formulas": [{"formula": "SrZn5", "space_group": "Pnma", "share_of_atoms": 0.514, "formation_energy_eV_per_atom": -0.26, "structure_is_from": "the Materials Project"}, {"formula": "SrAg2", "space_group": "Imma", "share_of_atoms": 0.257, "formation_energy_eV_per_atom": -0.287, "structure_is_from": "the Materials Project"}, {"formula": "SrAg", "space_group": "Pnma", "share_of_atoms": 0.229, "formation_energy_eV_per_atom": -0.289, "structure_is_from": "the Materials Project"}], "energy_above_that_mixture_meV_per_atom": 38}, "structure": {"cell": {"a": 11.286, "b": 4.562, "c": 6.996, "beta": 105.99}, "sites": [["Sr", "4i", 0.3215, 0, 0.2767], ["Ag", "4i", 0.4087, 0, 0.8073], ["Zn", "2a", 0, 0, 0], ["Zn", "4i", 0.052, 0, 0.3679]], "relaxed_in": "r²SCAN", "before_relaxation": {"source": "a calculated one from the Alexandria database", "space_group": "C2/m", "cell": {"a": 11.305, "b": 4.622, "c": 7.045, "beta": 106.93}, "sites": [["Sr", "4i", 0.3259, 0, 0.2703], ["Ag", "4i", 0.4008, 0, 0.8038], ["Zn", "2a", 0, 0, 0], ["Zn", "4i", 0.0613, 0, 0.3772]]}}, "notes_on_the_results": {"notes": ["No lower state came from starting with parallel spins."]}, "run_times": {"relaxation_and_ground_state": ["The learned potential PET-MAD, first guess at the structure, which DFT may not use (7 atoms): 10 s on 4 vCPUs (AMD EPYC).", "r²SCAN single point, 4 runs (7 atoms): from 8 s (192 k-points, light settings) to 18 s (192 k-points, spin-polarised, light settings) on 4 vCPUs (AMD EPYC), summing to 58 s.", "r²SCAN single point (7 atoms, 576 k-points): 13 s on 16 vCPUs (AMD EPYC).", "r²SCAN relaxation, 2 runs (7 atoms): 11 s (240 k-points, 6 steps) and 17 s (576 k-points, 5 steps) on 16 vCPUs (AMD EPYC).", "r²SCAN single point with band energies (7 atoms, 288 k-points, bands at 369 k-points): 12 s on 16 vCPUs (AMD EPYC).", "Together these used 19 vCPU-minutes."]}}